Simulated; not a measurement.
{"formula": "Sr2InSbO6", "space_group": "C2/m", "property": "band gap", "method": {"name": "HSE06, without phonons or spin–orbit coupling, but for the values that name the coupling", "program": "dft", "known_error": "In our tests on 31 oxides and halides of Zn, Cd, Ga, In, Ge, Sn or Sb, HSE06's gap was nearly always narrower than the measured one, by 0.55 eV on average."}, "notes": ["The change that spin–orbit coupling makes to the gap is from HSE06 made self-consistent with it.", "Coordinates of k are in the reciprocal axes of the conventional cell."], "values": {"band_gap_eV": 3.5, "gap_type": "indirect", "valence_top_at": "zone-boundary point k = (0.5, 0.5, −0.5)", "conduction_bottom_at": "Γ", "least_direct_gap_eV": 3.54, "least_direct_gap_at": "Γ", "band_gap_with_spin_orbit_eV": 3.5, "least_direct_gap_with_spin_orbit_eV": 3.55}, "measured": ["Measured on Sr2InSbO6 (P21/c): band gap 4.2 eV (powder, diffuse reflectance).", "Measured on InO6SbSr2 (P21/c): optical gap 4.0 eV (roughly, leaving aside a weak absorption at lower energies, at room temperature, by diffuse reflectance, on a powder)."], "structure": {"cell": {"a": 9.905, "b": 5.73, "c": 5.787, "beta": 125.36}, "sites": [["Sr", "4i", 0.249, 0, 0.741], ["In", "2a", 0, 0, 0], ["Sb", "2d", 0, 0.5, 0.5], ["O", "4i", 0.2608, 0, 0.1845], ["O", "8j", 0.0422, 0.258, 0.3039]], "relaxed_in": "r²SCAN", "starting_structure": "a calculated one from the Alexandria database"}, "ground_state": {"method": "r²SCAN", "program": "dft", "energy_above_hull_meV_per_atom": 0, "band_gap_eV": 2.57, "band_gap_with_spin_orbit_eV": 2.58, "magnetic_order": "none"}, "run_times": {"this_property": ["HSE06 single point with band energies, 2 runs (10 atoms, bands at 1 k-point): 6 s (3×3×3 k-mesh) and 11 s (4×4×4 k-mesh) on 16 vCPUs (AMD EPYC).", "HSE06+SOC single point with band energies (10 atoms, 3×3×3 k-mesh, bands at 1 k-point): 31 s on 16 vCPUs (AMD EPYC).", "Together these used 13 vCPU-minutes."]}}